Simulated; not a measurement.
{"formula": "Cu2MoSe4", "space_group": "P-42m", "property": "point defect", "of": {"defect": "N on Se's site"}, "method": {"name": "r²SCAN+rVV10 supercell at one k-point, searched from several starting structures in PBEsol, corrected for its size, and set against HSE06's band edges", "program": "VASP 6.6.1, with our DFT code for the band edges and the permittivity, and pydefect 0.10.1 for the correction", "known_error": "Twenty-four acceptors' levels were 0.26 eV from measured ones on average, and mostly too deep; formation energies were 0.5 eV off for Schottky and Frenkel pairs, nearly all in halides, and a like calculation of neutral oxygen vacancies was 0.8 eV off."}, "notes": ["Charges from +1 to −1 were calculated, in a supercell of 56 atoms whose images lie 11.0 Å apart. There, at one mean-value k-point, away from Γ, VASP relaxed nine defect structures with PBEsol, and then, with r²SCAN+rVV10, the best at each charge that the defect held. A relaxation stops, often at its first step in the second functional, once it is predicted to gain under 4 meV more in the first or 8 meV in the second, and that gain is counted. One that runs out of steps may have up to 50 meV left. The size correction (after Kumagai and Oba) uses a static permittivity of 6.4 to 8.6 by axis.", "N₂ is taken as no richer than at 1000 K and 1 bar, and all else is at 0 K.", "The remaining notes are on the crystal's structure and ground state.", "r²SCAN+rVV10 puts Cu's and Ag's filled d levels too high, so such a compound's gap is typically 0.6 to 1.1 eV too narrow, and can close."], "caution": "Some of these results are doubtful; see the notes after them.", "values": {"host_band_gap_eV": 1.35, "stable_charges": [0, -1], "transition_levels": [{"charges": "0/-1", "above_valence_band_eV": 0.61, "below_conduction_band_eV": 0.75}], "formation_energy_with_fermi_level_at_valence_band_top_eV": {"0": 2.59, "-1": 3.19}, "formation_energy_with_fermi_level_in_mid_gap_eV": 2.52, "growth_for_these_energies": {"favours_the_defect": "most", "chemical_potentials_from_elements_at_0_K_eV": {"N": -1.03, "Se": -0.22}, "in_equilibrium_with": ["the phases into which the crystal would decompose, in its place", "N₂ gas at 1000 K and 1 bar", "solid CuSe from our own calculations", "solid Cu₃Se₂ from the Materials Project"]}, "unpaired_electrons": {"0": 1, "-1": 0}}, "structure": {"cell": {"a": 5.497, "c": 5.48}, "sites": [["Cu", "2e", 0.5, 0, 0], ["Mo", "1a", 0, 0, 0], ["Se", "4n", 0.2441, 0.2441, 0.2566]], "relaxed_in": "r²SCAN+rVV10", "starting_structure": "a calculated one from the Alexandria database"}, "ground_state": {"method": "r²SCAN+rVV10", "program": "our DFT code", "energy_above_hull_meV_per_atom": 45, "magnetic_order": "none"}, "notes_on_the_results": {"notes": ["Aligned by the mean electrostatic potential, HSE06's valence-band top lies 0.35 eV below r²SCAN+rVV10's, and its conduction-band bottom 0.17 eV above r²SCAN+rVV10's, whose gap is 0.83 eV with the supercell's settings. Unless it is said below, a deep level stays put while those edges move, so its depth changes by that edge's shift.", "At a charge of −1, it has 1 Mo at 1.75 Å and 2 Cu at 2.01 Å, where Se had 1 Mo at 2.36 Å and 2 Cu at 2.40 Å, and lies 0.8 Å off the site. At a charge of 0, with one unpaired electron and 48% of the atoms' spin on two Se, two Cu and one N, it has 1 Mo at 1.76 Å and 2 Cu at 1.99 Å, where Se had 1 Mo at 2.36 Å and 2 Cu at 2.40 Å, and lies 0.8 Å off the site.", "These energies put the crystal 45 meV per atom above its competing phases of other formulas, so it is taken as level with them, which narrows the chemical potentials' range or fixes them.", "The following capture's numbers are only for information, and aren't settled, since its level may in truth be shallow. At a charge of 0 the defect can capture an electron from the conduction-band bottom, which frees 0.75 eV. The atoms then move, by 1.3 amu^½ Å in mass-weighted distance, and give 0.03 eV to phonons, so the emission peaks at 0.71 eV. They relax too little within the cell for the phonons' energy to be told from noise, but by a classical estimate the band is 0.10 eV wide at half its height at 300 K. As it came, that energy is 39 meV, for a Huang–Rhys factor of 0.9, which is only for information. The two states' parabolas cross 3.7 eV up, which is the classical barrier to capture without light. Any error in HSE06's gap passes into these energies.", "At a charge of +1 at least one starting structure didn't settle, or rearranged the whole cell, and is left out.", "These further numbers aren't settled. At a charge of 0 the search for a trapped hole found one that is bound by 0.59 eV, but only 20% of it lies on its leading atom. The distortion that traps the hole costs 0.04 eV, so that its light would peak at 0.72 eV.", "These numbers aren't settled, and are only for information. With the Fermi level at the valence-band top, the formation energy came out at 3.15 eV at a charge of +1.", "The depth of the level (0/−1) is nearly all the valence-band top's move to HSE06's and the size correction, so it may in truth be shallow. Only the nearest neighbours are listed, so longer bonds may be left out.", "The remaining notes are on the crystal's structure and ground state.", "Another structure of this formula, one built by analogy with a form of Cu₂WSe₄, in space group I-42m, lies 8 meV per atom below the crystal."]}, "run_times": {"this_property": ["Our DFT code, r²SCAN single point, 2 runs (7 atoms): 7 s (54 k-points) and 14 s (250 k-points) on 4 vCPUs (AMD EPYC).", "Our DFT code, r²SCAN single point with band energies, 4 runs (7 atoms): from 11 s (108 k-points, bands at 4 k-points) to 22 s (128 k-points, bands at 99 k-points) on 4 vCPUs, summing to 61 s.", "Our DFT code, HSE06 single point with band energies (7 atoms, 5×5×5 k-mesh, bands at 6 k-points): 60 s on 16 vCPUs (AMD EPYC).", "Our DFT code, r²SCAN DFPT Γ-point phonons, permittivity and Born charges with their ground state (7 atoms, 128 k-points, further k-points of its own for the field's response): 34 s on 16 vCPUs (AMD EPYC).", "pydefect, finite-size charge corrections, 15 runs: 2 s each on 4 vCPUs, summing to 30 s.", "Its runs, timed or not, include those on the perfect crystal, and any on an element, but not those behind its hull of competing phases."]}}